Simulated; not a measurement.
{"formula": "BiSbO4", "space_group": "C2/c", "property": "point defect", "of": {"defect": "interstitial Sb"}, "method": {"name": "DD-RSH-CAM supercell at one k-point, with the atoms held where r²SCAN left them after a search in PBEsol, and corrected for its size", "program": "Our DFT code for the hybrid's energies, with VASP 6.6.1 for the search and the defect's orbitals, our DFT code for the band gap and the permittivities, and pydefect 0.10.1 for the correction", "known_error": "This sort of defect wasn't checked systematically, but donors' levels deeper than 0.1 eV were 0.4 eV from measured ones on average, and anion vacancies' 0.2 eV. Those checks against measurement, and any on this hybrid's levels in the notes, took its energies from VASP, and weren't repeated with our DFT code's, which are used here."}, "notes": ["Charges from +5 to +1 were calculated, in a supercell of 60 atoms whose images lie 9.5 Å apart. There, at one mean-value k-point, away from Γ, VASP relaxed 19 defect structures with PBEsol, and then, with r²SCAN, the best at each charge that the defect held. A relaxation stops, often at its first step in the second functional, once it is predicted to gain under 4 meV more in the first or 8 meV in the second, and that gain is counted. One that runs out of steps may have up to 50 meV left. The size correction (after Kumagai and Oba) uses a static permittivity of 15 to 25 by axis.", "Only its likeliest places were calculated, so a lower one may have been missed. Only the nearest neighbours are listed, so longer bonds may be left out.", "In our tests on nine oxides of Zn, Cd or main-group metals, DD-RSH-CAM's gap was always wider than the measured one, by 0.7 eV on average. So this gap may be too wide, and levels may lie nearer one edge or both than is given.", "The remaining notes are on the crystal's structure and ground state.", "With spin–orbit coupling a gap in r²SCAN is usually too narrow, so it needn't be nearer the real one than the gap without."], "caution": "Some of these results are doubtful; see the notes after them.", "values": {"host_band_gap_eV": 5.06, "stable_charges": [5, 3, 1, 0], "further_charges_may_be_stable": true, "transition_levels": [{"charges": "+5/+3", "above_valence_band_eV": 2.05, "below_conduction_band_eV": 3.02}, {"charges": "+3/+1", "above_valence_band_eV": 4.02, "below_conduction_band_eV": 1.04}, {"charges": "+1/0", "above_valence_band_eV": null, "below_conduction_band_eV": null}]}, "structure": {"cell": {"a": 12.056, "b": 4.917, "c": 5.507, "beta": 104.96}, "sites": [["Bi", "4e", 0, 0.2379, 0.25], ["Sb", "4c", 0.25, 0.25, 0], ["O", "8f", 0.0963, 0.0921, 0.9614], ["O", "8f", 0.1879, 0.4599, 0.6828]], "relaxed_in": "r²SCAN", "starting_structure": "a measured one from the Crystallography Open Database"}, "ground_state": {"method": "r²SCAN", "program": "our DFT code", "energy_above_hull_meV_per_atom": 0, "magnetic_order": "none"}, "notes_on_the_results": {"notes": ["VASP then ran DD-RSH-CAM on five of the defect's structures and on the perfect cell, with the atoms held. Those are the states that were stable in r²SCAN or might become so, and the hybrid hasn't tested any other charge. The valence-band top is the perfect cell's highest level, moved by r²SCAN's step from its k-point to the true top, and the gap of 5.1 eV is DD-RSH-CAM's by our DFT code. These values leave out spin–orbit coupling, which narrows the ground state's gap by 0.19 eV. DD-RSH-CAM's share of exact exchange falls from 100% at short range to 20% at long range, which is the inverse of the crystal's electronic permittivity, and is half way between at 0.3 Å. Our DFT code then ran each of VASP's DD-RSH-CAM supercells again, with its own PAW files, starting from VASP's spins, and sought no other spin. The hybrid's energies and forces, the potentials for its size corrections and the perfect cell's levels are all our DFT code's. VASP's runs give only the shapes and heights of the defect's orbitals, which decide whether a state counts, and the atoms' shares of the spin.", "As the Fermi level rises through the gap, the defect's charge goes from +5 to +3, then +1, then 0. (+5/+3) lies 2.05 eV above the valence-band top and 3.02 eV below the conduction-band bottom. It takes more than one electron at once (negative U), and there the charge +4 lies 0.84 eV higher. (+3/+1) lies 4.02 eV above the valence-band top and 1.04 eV below the conduction-band bottom. It takes more than one electron at once, but there the charge +2 lies 0.07 eV higher, so near that a negative U isn't shown. (+1/0) isn't settled: at a charge of 0, its electron might trap itself in so polar a crystal, and no distortion that would trap it was calculated. It isn't known whether the defect can turn negative.", "Counting from the valence-band top, the study from r²SCAN's energies, in HSE06's gap of 4.3 eV, has (+5/+3) at 1.41 eV; (+3/+2) at 3.33 eV; (+2/+1) at 3.38 eV; (+1/0) not settled. That puts (+5/+3) 2.88 eV, (+3/+2) 0.97 eV and (+2/+1) 0.91 eV below HSE06's conduction-band bottom.", "At a charge of +3, it has 4 O at 1.93 to 2.09 Å, and one Bi atom has moved 1.3 Å away from it. At a charge of +1, it has 4 O at 2.04 to 2.43 Å, and one Bi atom has moved 1.3 Å away from it. At a charge of +5, it has 6 O at 1.93 to 2.03 Å.", "At a charge of +3, DD-RSH-CAM leaves a force of 1.2 eV/Å, net of any in the perfect cell, on an atom, so that state might gain up to some tenths of an eV by relaxing.", "At a charge of +5 the correction for the cell's size is 2.5 eV. It takes the charge as a point, and hasn't been tested here at so high a charge, so what rests on that state is less sure than usual.", "The remaining notes are on the crystal's structure and ground state.", "Without spin–orbit coupling, a wide gap in r²SCAN of an oxide of Bi is typically within about 10% of the measured edge of absorption."]}, "run_times": {"this_property": ["Our DFT code, r²SCAN DFPT permittivity and Born charges with their ground state (12 atoms, 60 k-points, further k-points of its own for the field's response): 13 s on 16 vCPUs (AMD EPYC).", "Our DFT code, RPA@r²SCAN dielectric matrix at one q-point with its ground state (12 atoms, 6 k-points, 658 empty bands, 150 eV screening cutoff): 13 s on 16 vCPUs (AMD EPYC).", "Our DFT code, DD-RSH-CAM single point (12 atoms, 48 k-points): 46 s on 16 vCPUs (AMD EPYC).", "Our DFT code, DD-RSH-CAM's screened stand-in single point with band energies (12 atoms, 48 k-points, bands at 1 k-point): 59 s on 16 vCPUs (AMD EPYC).", "Our DFT code, r²SCAN single point (12 atoms, 60 k-points): 7 s on 4 vCPUs (AMD EPYC).", "Our DFT code, HSE06 single point with band energies (12 atoms, 48 k-points, bands at 1 k-point): 37 s on 16 vCPUs (AMD EPYC).", "Our DFT code, r²SCAN single point with band energies (12 atoms, 120 k-points, bands at 4 k-points): 11 s on 4 vCPUs (AMD EPYC).", "Our DFT code, r²SCAN DFPT Γ-point phonons, permittivity and Born charges with their ground state (12 atoms, 60 k-points, further k-points of its own for the field's response): 15 s on 16 vCPUs (AMD EPYC).", "pydefect, finite-size charge corrections, 35 runs: 2 to 4 s each on 4 vCPUs (AMD EPYC), summing to 89 s.", "Our DFT code, DD-RSH-CAM single point of a supercell, 6 runs (1 k-point): from 2.2 min (61 atoms) to 9.6 min (61 atoms, spin-polarised) on 4 vCPUs (Intel Xeon), summing to 26 min.", "Its runs, timed or not, include those on the perfect crystal, and the semilocal search for the defect's structures."]}}